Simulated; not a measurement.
{"reaction": "[CoF(H₂O)₅]²⁺ + e⁻ ⇌ [CoF(H₂O)₅]⁺", "what": "Reduction of Co(III) with 1 × fluoride, at a net charge of +2, to Co(II), with no proton", "ligand": {"name": "fluoride", "as_a_neutral_molecule": "HF", "SMILES_without_its_movable_protons,_and_with_its_donors_numbered": "[F-:1]"}, "about": "An equilibrium in water at 25 °C and infinite dilution, of the sort that decides what wet etches, cleans and polishes dissolve and keep in solution. A complex here has one central atom, and is given in its lowest form found, with whatever number of bound waters that has. Ions and ligands are crossed to fill series, so many of these species would really precipitate, polymerise or react further, or form too slowly to be seen, and none of that is considered.", "series": ["Reduction of M(III) with 1 × fluoride, at a net charge of +2, to M(II), with no proton", "Reduction of Co(III) with 1 × L, at a net charge of +2, to Co(II), with no proton", "Reduction of Co(III) with n × fluoride, at a net charge of +3 − n, to Co(II), with no proton", "Reduction of Co(III) with 1 × fluoride, at a net charge of q, to Co(II), with no proton"], "method": {"solvent": "There are two models of the water, both inside a continuum. The fuller one gives each solute 12 explicit outer waters, beyond any that are bound to its centre. The other has no outer waters. The continuum has no hydrogen bonds, and hydrates small or highly charged ions too weakly, so without outer waters a reaction that neutralises charge is often too favourable by many powers of ten.", "structures": "The learned potential OrbMol-v2, with a cheap continuum and corrections from DFT, searched the number of bound waters, the donors, the protons' places, the shape and the conformation. The lowest forms were then relaxed in B3LYP-D4 by PySCF, in C-PCM water with SMD's radii, with def2-SVP on H to F, def2-TZVP on heavier atoms (less the main groups' f functions), and diffuse functions on N, chalcogens and halogens. They were ranked by their free energy in ωB97M-V, the main method, less 8 kJ/mol for each bound water, which is our estimate of its gain from outer waters. The lowest was given outer waters, as were any close second and any likely form with one or two more bound waters, which may last only among outer ones. The lowest of those was then taken, by that method and the potential's vibrations, or by DFT's own where those were in doubt. It's used in every method. The model with no outer waters uses the form from which that cluster was begun, which needn't be its own lowest. Except under its clusters, a species is described below as it is with no outer waters.", "outer_waters": "The learned potential searched about 250 arrangements of the outer waters on that form, and B3LYP-D4 relaxed the whole of the likeliest cluster in which the solute keeps its protons and ligands. Its vibrations are from one-sided differences of DFT's forces, less the potential's estimate of their anharmonic error. A solute X has the chemical potential of X(H₂O)₁₂, less that of (H₂O)₁₂ at a twelfth of the liquid's concentration. One minimum so stands for the liquid's many arrangements. Bound waters may come off as it relaxes, which leaves more than 12 outer ones, and those further ones are subtracted at water's own chemical potential. The solute's conformation isn't searched again among the waters, so it may keep an inner hydrogen bond that they would really open. A free ligand, or an ion with only water's ligands, usually has the mean of two or three independent searches. Any CCSD(T) value with outer waters is ωB97M-V's, plus what CCSD(T) changes in the reaction without them, in which each proton is for this counted as H₃O⁺ less H₂O. There is none if a species has another form among the waters.", "free_energies": "All methods share the terms for nuclear motion: a rigid rotor with B3LYP-D4's unscaled harmonic vibrations, from differences of its forces, with Grimme's free-rotor entropy for modes under about 100 cm⁻¹. Small imaginary wavenumbers, which waters' nearly free turns often give, count as real. The terms include the spin's multiplicity and the symmetry number, which for a complex and its clusters is that of its donors on the nearest ideal polyhedron, halved if it's chiral and its ligand isn't. A linear complex has the whole molecule's, if that is larger. Other forms, conformers and orbital degeneracy aren't counted. Solutes are at 1 mol/L, and water is the pure liquid.", "stand_ins": "So it searched again, with a closed-shell element standing in for the centre, for the forms of [CoF(H₂O)₅]²⁺. DFT relaxed both results with the real element, and the second was taken if it was clearly lower or a new form.", "energies": "Final energies are single points by PySCF, in the def2-TZVPD basis with density fitting, in SMD's continuum of water at 25 °C, with SMD18's radii for Br and I and at least 2 Å for each metal. Elements past Kr have def2's scalar-relativistic core potentials, and there is no other relativity, no spin–orbit coupling and no counterpoise correction. The second continuum is C-PCM, with 1.2 times the van der Waals radii (1.32 Å for H, and at least 2.4 Å for metals) and no surface tensions. The values in a vacuum are on the same structures. There most ions with two or more negative charges don't bind their last electrons, which only the basis holds in. Open shells are unrestricted. Several fillings of the centre's open shell were tried where its levels lie close. ", "water": "With outer waters, a water molecule's chemical potential is the step from (H₂O)₁₂ to (H₂O)₁₃, by the means of about 16 searches of each. Without them, it's that of one molecule in the continuum, at 55.34 mol/L.", "protons": "With outer waters, the proton's chemical potential is calculated, as the step from (H₂O)₁₂ to H⁺(H₂O)₁₂. Without them it isn't calculated: its hydration free energy is −1112.5 kJ/mol, which Tissandier and colleagues derived from measurements (as given by Kelly, Cramer and Truhlar, J. Phys. Chem. B 111, 408).", "electrons": "The electron is at the standard hydrogen electrode, with H₂ gas at 1 bar calculated in the same method.", "properties": "Charges, spins and Wiberg's bond orders are of ωB97M-V's orbitals in SMD, in intrinsic atomic orbitals that are built on the free atoms' Hartree–Fock orbitals. The frontier levels are that calculation's too, where the lowest empty one is often a diffuse state, and the dipole is about the centre of mass.", "tests": "Of 464 species that were searched again with twice the starts, 13 came out over 14 kJ/mol lower with outer waters, which is 2.5 powers of ten in a constant, and 13 as much higher. The largest fall was 25 kJ/mol. Of 925 searches of outer waters on ions that had several, 1 ended over 25 kJ/mol above their middle one, or the lower of two. Such a stray is left out, but wouldn't be noticed in a complex with a ligand, which nearly always has only one. In 189 reactions with no outer waters, ωB97M-V/def2-QZVPPD was 2.9 kJ/mol from the main method on average (4.2% of their free energies' mean size). In 189 reactions with no outer waters, ωB97M-V by Psi4 was 0.9 kJ/mol from the main method on average (1.3% of their free energies' mean size).", "runs": "The runs below include those on rival forms, whose warnings needn't apply to the forms that are used."}, "results": [{"model": "with 12 outer waters", "equation": "[CoF(H₂O)₅]²⁺ + e⁻ ⇌ [CoF(H₂O)₅]⁺", "known_error": "Against 76 potentials that were measured, or follow from measured constants, ωB97M-V's values with 12 outer waters were 0.20 V off on average (34% of their mean size), with a mean error of +0.12. The other methods' average misses were: PBE0-D3(BJ) 0.19, r²SCAN-D4 0.31, CCSD(T) 0.08 (on 12). Between like-charged cases that differ only in the ion or the ligand, the 104 changes were off by 35% of their measured mean size, and 96% of the 83 of 0.2 V or more had the right sign. Within one oxidation state, the 46 changes were off by 14% of their measured mean size, and 100% of the 35 of 0.2 V or more had the right sign. The check of ωB97M-V, whose marks were 0.3 V, 50% and 85%, was passed. For the 13 with this case's charges, the mean error was +0.08, with a standard deviation of 0.17. For the 7 with this ion, the mean error was +0.07, with a standard deviation of 0.13. Too few have this ligand to give an error for those.", "scatter": "Independent searches of one solute's outer waters scatter by about 6 kJ/mol, which here is a standard deviation of about 0.08 in the value.", "standard potential against the hydrogen electrode, in V": {"ωB97M-V": 1.79, "PBE0-D3(BJ)": 1.98, "r²SCAN-D4": 1.05}, "agreement": "The 3 methods agree in sign, and span 0.93, or 52% of ωB97M-V's value. They share the structures and the model of the water, whose errors aren't in that spread."}, {"model": "with no outer waters", "equation": "[CoF(H₂O)₅]²⁺ + e⁻ ⇌ [CoF(H₂O)₅]⁺", "known_error": "Against 76 potentials that were measured, or follow from measured constants, ωB97M-V's values with no outer waters were 0.47 V off on average (83% of their mean size), with a mean error of +0.43. The other methods' average misses were: PBE0-D3(BJ) 0.36, r²SCAN-D4 0.27, LC-ωPBE-D3(BJ) 0.44, CCSD(T) 0.29 (on 12). Between like-charged cases that differ only in the ion or the ligand, the 104 changes were off by 29% of their measured mean size, and 99% of the 83 of 0.2 V or more had the right sign. Within one oxidation state, the 46 changes were off by 18% of their measured mean size, and 100% of the 35 of 0.2 V or more had the right sign. The check of ωB97M-V, whose marks were 0.3 V, 50% and 85%, was missed. For the 13 with this case's charges, the mean error was +0.54, with a standard deviation of 0.17. For the 7 with this ion, the mean error was +0.54, with a standard deviation of 0.31. Too few have this ligand to give an error for those.", "standard potential against the hydrogen electrode, in V": {"ωB97M-V": 2.37, "PBE0-D3(BJ)": 2.39, "r²SCAN-D4": 1.52, "LC-ωPBE-D3(BJ)": 2.23}, "agreement": "The 4 methods agree in sign, and span 0.87, or 37% of ωB97M-V's value. They share the structures and the model of the water, whose errors aren't in that spread.", "in_another_continuum": {"ωB97M-V in C-PCM": 2.8}}], "free_energy's_parts_kJ_per_mol, with H₂ as the reductant": {"ωB97M-V energy in a vacuum": 300.9, "ωB97M-V SMD solvation": 646.5, "the protons' cited hydration": -1112.5, "B3LYP-D4 nuclear motion, with spin and symmetry": -63.5, "total with no outer waters": -228.6, "ωB97M-V change to the model with outer waters": 55.6, "total with 12 outer waters": -173.0}, "species": [{"species": "[CoF(H₂O)₅]²⁺", "spin": "singlet", "spins_tried": ["singlet", "quintet"], "coordination_number": 6, "shape": "octahedral", "opposite_each_other": ["F and H₂O", "H₂O and H₂O", "H₂O and H₂O"], "bonds_to_the_centre": [{"donor": "F", "B3LYP-D4_lengths_Å": [1.807], "ωB97M-V_bond_orders": [0.47]}, {"donor": "H₂O", "B3LYP-D4_lengths_Å": [1.914, 1.916, 1.918, 1.922, 1.939], "ωB97M-V_bond_orders": [0.35, 0.36, 0.35, 0.35, 0.3]}], "ωB97M-V_charges_e": {"Co": 1.55, "F": -0.66, "H₂O, on average": 0.22}, "most_positive_proton": {"on": "O", "ωB97M-V_charge_e": 0.456, "B3LYP-D4_bond_length_Å": 0.976}, "ωB97M-V_levels_eV": {"highest filled": -12.434, "lowest empty": -1.169}, "ωB97M-V_dipole_D": 7.07, "ωB97M-V_SMD_solvation_energy_kJ_per_mol": -1010.8, "B3LYP-D4_zero_point_energy_kJ_per_mol": 350.0, "symmetry_number": 4, "searched": {"relaxations by the learned potential": 792, "constitutions ranked by DFT": 19, "forms that DFT began to relax": 22}, "other_forms": [{"form": "[CoF(H₂O)₅]²⁺", "spin": "quintet", "shape": "octahedral", "donors": {"F": 1, "H₂O": 5}, "free_energy_above_it_with_no_outer_waters_kJ_per_mol": {"ωB97M-V": 19.2, "PBE0-D3(BJ)": -20.4, "r²SCAN-D4": 12.9, "LC-ωPBE-D3(BJ)": 13.5}}], "B3LYP-D4_harmonic_wavenumbers_cm⁻¹": "56i 105 150 166 188 201 207 213 215 234 246 266 273 303 432 439 466 501 506 580 632 658 673 682 733 804 817 822 841 923 1571 1577 1581 1600 1607 3681 3685 3689 3693 3701 3750 3758 3759 3762 3770", "B3LYP-D4_atoms_Å": "Co 0.000 0.000 0.000; F 1.203 -0.176 -1.337; O -1.242 0.200 1.475; O -0.866 -1.655 -0.451; O 1.159 -1.001 1.154; O -1.192 0.887 -1.207; O 0.854 1.631 0.530; H -0.282 -2.425 -0.324; H 2.057 -1.061 0.776; H 0.293 2.423 0.423; H -2.041 -0.348 1.366; H -1.655 1.658 -0.828; H 1.258 -0.598 2.037; H -1.158 -1.687 -1.382; H -0.711 1.214 -1.991; H -1.557 1.111 1.624; H 1.638 1.781 -0.032", "its_clusters_with_outer_waters": [{"hydrogen_bonds_given_to_the_outer_waters": 9, "hydrogen_bonds_taken_from_them": 3, "ωB97M-V_charge_on_them_e": 0.73, "B3LYP-D4_bonds_to_the_centre_Å": {"F": [1.859], "H₂O": [1.907, 1.915, 1.919, 1.92, 1.926]}, "ωB97M-V_chemical_potential_less_that_with_no_outer_waters_kJ_per_mol": -88.4}], "the_first_cluster's_B3LYP-D4_atoms_Å": "Co 0.000 0.000 0.000; F 1.142 -0.454 -1.394; O -1.277 0.438 1.358; O -0.773 -1.756 -0.009; O 1.260 -0.615 1.311; O -1.270 0.587 -1.323; O 0.759 1.740 0.178; H -0.098 -2.498 0.087; H 2.166 -0.777 0.921; H 0.278 2.497 -0.260; H -1.514 -0.362 1.856; H -1.960 1.185 -0.928; H 1.431 0.067 2.025; H -1.283 -1.934 -0.848; H -0.836 1.141 -2.052; H -1.008 1.148 2.039; H 1.728 1.769 -0.078; O 1.885 1.196 3.180; H 2.272 0.854 4.001; H 2.541 1.850 2.813; O -0.263 2.194 -3.141; H -0.304 2.968 -2.542; H 0.696 1.984 -3.218; O 3.754 -0.901 0.364; H 3.662 -1.598 -0.326; H 4.426 -1.212 0.990; O 0.923 -3.768 0.178; H 1.321 -3.833 1.060; H 1.659 -3.493 -0.420; O 2.366 1.308 -2.980; H 2.810 0.904 -3.741; H 1.961 0.564 -2.475; O -3.004 2.439 -0.380; H -3.802 2.628 -0.900; H -3.312 2.318 0.533; O -2.244 -1.912 -2.236; H -2.103 -0.946 -2.282; H -1.802 -2.270 -3.022; O -0.634 3.758 -0.868; H -1.552 3.488 -0.638; H -0.504 4.647 -0.505; O 2.725 -2.577 -1.507; H 3.000 -2.864 -2.391; H 2.098 -1.827 -1.635; O 3.598 2.959 2.059; H 3.569 2.696 1.113; H 3.246 3.862 2.084; O 3.356 1.735 -0.412; H 3.605 0.810 -0.180; H 3.281 1.744 -1.390; O -0.627 2.188 3.138; H -0.619 3.085 2.768; H 0.325 1.942 3.257"}, {"species": "[CoF(H₂O)₅]⁺", "spin": "quartet", "spins_tried": ["quartet"], "ωB97M-V_⟨S²⟩": 3.754, "coordination_number": 6, "shape": "octahedral", "opposite_each_other": ["F and H₂O", "H₂O and H₂O", "H₂O and H₂O"], "bonds_to_the_centre": [{"donor": "F", "B3LYP-D4_lengths_Å": [1.948], "ωB97M-V_bond_orders": [0.25]}, {"donor": "H₂O", "B3LYP-D4_lengths_Å": [2.138, 2.158, 2.159, 2.16, 2.162], "ωB97M-V_bond_orders": [0.14, 0.14, 0.14, 0.14, 0.14]}], "ωB97M-V_charges_e": {"Co": 1.44, "F": -0.84, "H₂O, on average": 0.08}, "ωB97M-V_spin_on_the_centre": 2.8, "most_positive_proton": {"on": "O", "ωB97M-V_charge_e": 0.433, "B3LYP-D4_bond_length_Å": 0.971}, "ωB97M-V_levels_eV": {"highest filled": -9.851, "lowest empty": 0.475}, "ωB97M-V_dipole_D": 8.16, "ωB97M-V_SMD_solvation_energy_kJ_per_mol": -364.3, "B3LYP-D4_zero_point_energy_kJ_per_mol": 322.2, "symmetry_number": 4, "searched": {"relaxations by the learned potential": 396, "constitutions ranked by DFT": 21, "forms that DFT began to relax": 12}, "other_forms": [{"form": "[CoF(H₂O)₄]⁺", "spin": "quartet", "shape": "trigonal bipyramidal", "donors": {"F": 1, "H₂O": 4}, "free_energy_above_it_with_no_outer_waters_kJ_per_mol": {"ωB97M-V": 17.1, "PBE0-D3(BJ)": 12.0, "r²SCAN-D4": 17.4, "LC-ωPBE-D3(BJ)": 10.5}}], "B3LYP-D4_harmonic_wavenumbers_cm⁻¹": "24i 20 83 95 97 110 124 130 130 133 138 142 163 177 230 239 293 308 322 384 390 401 410 415 430 509 527 535 550 560 1578 1580 1580 1582 1585 3750 3752 3754 3754 3755 3824 3826 3829 3829 3830", "B3LYP-D4_atoms_Å": "Co 0.000 0.000 0.000; F -0.882 1.364 1.075; O 0.114 1.305 -1.715; O -1.863 -0.745 -0.801; O 1.942 0.655 0.689; O 0.959 -1.492 -1.195; O 0.111 -1.451 1.593; H -0.569 1.132 -2.384; H 0.007 2.242 -1.481; H -2.083 -1.657 -0.550; H -2.625 -0.213 -0.519; H 2.693 0.174 0.306; H 2.131 1.594 0.528; H 0.460 -1.798 -1.970; H 1.210 -2.297 -0.714; H -0.689 -1.990 1.702; H 0.270 -1.054 2.465", "its_clusters_with_outer_waters": [{"hydrogen_bonds_given_to_the_outer_waters": 10, "hydrogen_bonds_taken_from_them": 6, "ωB97M-V_charge_on_them_e": 0.29, "B3LYP-D4_bonds_to_the_centre_Å": {"F": [2.086], "H₂O": [2.088, 2.103, 2.161, 2.165, 2.175]}, "ωB97M-V_chemical_potential_less_that_with_no_outer_waters_kJ_per_mol": -39.9}], "the_first_cluster's_B3LYP-D4_atoms_Å": "Co 0.000 0.000 0.000; F -1.272 1.504 0.687; O 0.314 1.107 -1.833; O -1.703 -0.981 -0.932; O 1.738 0.929 0.689; O 1.031 -1.699 -0.689; O -0.241 -1.052 1.871; H -0.160 0.686 -2.588; H -0.021 2.028 -1.743; H -1.760 -1.933 -0.653; H -2.539 -0.577 -0.616; H 2.211 0.567 1.481; H 1.733 1.913 0.776; H 1.410 -1.726 -1.605; H 1.648 -2.125 -0.062; H -1.160 -1.389 2.017; H -0.033 -0.497 2.665; O -0.341 2.787 2.829; H -0.760 2.316 2.068; H 0.415 3.241 2.408; O -2.839 -1.873 2.126; H -3.252 -1.994 2.994; H -3.281 -1.096 1.707; O -3.585 0.299 0.653; H -4.376 0.852 0.580; H -2.810 0.910 0.744; O 2.950 -0.163 2.879; H 2.799 -1.091 2.596; H 2.173 0.045 3.443; O -0.575 3.499 -0.864; H -1.251 4.124 -1.167; H -1.024 2.869 -0.246; O -1.960 -3.480 0.078; H -2.382 -3.102 0.883; H -2.645 -4.022 -0.340; O 2.918 0.884 -2.781; H 3.035 1.483 -3.534; H 2.032 1.107 -2.412; O 1.548 3.662 0.879; H 2.300 4.231 0.657; H 0.865 3.823 0.187; O -0.890 -0.651 -3.528; H -1.371 -0.890 -2.701; H -1.563 -0.526 -4.213; O 2.048 -2.572 1.755; H 2.061 -3.475 2.106; H 1.138 -2.229 1.914; O 1.774 -1.610 -3.289; H 2.274 -0.763 -3.250; H 0.868 -1.342 -3.550; O 0.494 0.509 3.982; H 0.207 1.408 3.663; H 0.104 0.389 4.860"}], "run_times": ["a search by a learned potential (OrbMol-v2, with a cheap continuum), with single points by B3LYP-D4 in C-PCM water in PySCF, 6 runs (3 to 20 atoms): 18 to 247 s each on 8 vCPUs (AMD EPYC, Intel Xeon).", "relaxation of the likeliest forms by B3LYP-D4 in C-PCM water, in PySCF, 7 runs (17 to 20 atoms): 316 to 2,431 s each on 8 vCPUs (AMD EPYC, Intel Xeon).", "a search by a learned potential (OrbMol-v2, with a cheap continuum), with single points and forces by B3LYP-D4 in C-PCM water in PySCF, 3 runs (17 to 20 atoms): 134 to 258 s each on 8 vCPUs (AMD EPYC, Intel Xeon).", "a search by a learned potential (OrbMol-v2, with a cheap continuum and a closed-shell stand-in for the centre), with single points and forces by B3LYP-D4 in C-PCM water in PySCF (17 atoms): 244 s on 8 vCPUs (Intel Xeon).", "relaxation of the likeliest forms by B3LYP-D4 in C-PCM water, in PySCF (3 atoms): 17 s on 4 vCPUs (AMD EPYC).", "vibrations by B3LYP-D4 in C-PCM water, in PySCF, 2 runs (2 to 3 atoms): 5 to 7 s each on 4 vCPUs (AMD EPYC).", "def2-TZVPD single points in PySCF, in four functionals in SMD water, and in ωB97M-V also in C-PCM and a vacuum, 15 runs (2 to 17 atoms): 5 to 559 s each on 4 vCPUs (AMD EPYC, Intel Xeon).", "vibrations by B3LYP-D4 in C-PCM water, in PySCF, 5 runs (14 to 17 atoms): 233 to 335 s each on 16 vCPUs (AMD EPYC, Intel Xeon).", "a search of outer waters by a learned potential (OrbMol-v2, with a cheap continuum), 2 runs (53 atoms): 768 to 831 s each on 32 vCPUs (AMD EPYC, Intel Xeon).", "relaxation with outer waters by B3LYP-D4 in C-PCM water, in PySCF, 2 runs (53 atoms): 1,038 to 1,095 s each on 16 vCPUs (AMD EPYC).", "vibrations with outer waters by B3LYP-D4 in C-PCM water, in PySCF, 5 runs (53 atoms): 1,591 to 2,022 s each on 32 vCPUs (AMD EPYC, Intel Xeon).", "def2-TZVPD single points in PySCF, in three functionals in SMD water, 2 runs (53 atoms): 1,332 to 1,484 s each on 16 vCPUs (AMD EPYC).", "relaxation by B3LYP-D4 in C-PCM water, in PySCF (2 atoms): 17 s on 4 vCPUs (AMD EPYC)."]}